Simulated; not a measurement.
{"formula": "Pd3Cu2Ag3", "space_group": "Immm", "property": "optical response and colour of a metal", "method": {"name": "r²SCAN", "program": "dft", "known_error": "In our tests on 21 metals, its reflectance near 633 nm missed the measured one by 4 percentage points in the median, but by 19 to 28 in copper, TiN and AuAl₂, and in an earlier test by 38 in VN."}, "notes": ["The spectrum is that of independent particles, without local fields or spin–orbit coupling. The free electrons' damping isn't calculated, but taken as 0.1 eV. The transitions between bands are smeared by 0.1 eV, and their lifetimes, which would smooth peaks and dips, are left out.", "A reflectance is a flat surface's at normal incidence, and the colour is that of its mirror reflection in daylight. They and ε are means over polarisations. The film is free-standing and has that mean ε, and the sunlight is AM1.5G. The sphere is far smaller than the wavelength, and a value for a range is a mean over photon energy.", "r²SCAN puts the filled d bands of Cu and Ag too high, so any transitions from them begin too low, in a true metal by some tenths of an eV.", "The lowest plasmon is taken as the first energy at which ε₁ rises through zero with an ε₂ under 2, or under 5 if that zero is sharp."], "values": {"unscreened_plasma_energy_of_free_electrons_eV": 5.83, "least_unscreened_plasma_energy_over_polarisations_eV": 5.13, "polarisation_of_plasmon_and_onset": "along a", "lowest_plasmon_eV": null, "interband_onset_eV": null, "reflectance_percent": {"450 nm": 53, "550 nm": 58, "633 nm": 61, "650 nm": 62}, "permittivity_at_633_nm": {"ε1": -7.6, "ε2": 15}, "interband_ε2": {"0.5 eV": 27, "0.75 eV": 31, "1 eV": 35, "1.25 eV": 23, "1.5 eV": 19, "2 eV": 14, "3 eV": 9.5, "5 eV": 4.8}, "plasmonic_quality_−ε1/ε2_at_633_nm": 0.51, "colour_CIELAB": {"L*": 81, "a*": 1, "b*": 5, "C*": 5}, "sunlight_absorbed_by_an_opaque_piece_percent": 34, "daylight_through_a_10_nm_film_percent": 31, "width_of_hyperbolic_range_eV": 0.0, "absorption_of_a_small_sphere_in_water_um2_per_um3": {"400 to 700 nm": 22, "700 to 1350 nm": 5.1}, "mean_interband_ε2_from_800_to_2500_nm": 27}, "structure": {"cell": {"a": 3.942, "b": 4.026, "c": 14.999}, "sites": [["Pd", "2a", 0, 0, 0], ["Pd", "4j", 0.5, 0, 0.3628], ["Cu", "4i", 0, 0, 0.2503], ["Ag", "2c", 0.5, 0.5, 0], ["Ag", "4j", 0.5, 0, 0.1337]], "relaxed_in": "r²SCAN", "starting_structure": "a calculated one from the Alexandria database"}, "ground_state": {"method": "r²SCAN", "program": "dft", "energy_above_hull_meV_per_atom": 36, "magnetic_order": "none"}, "notes_on_the_results": {"notes": ["The free electrons' plasma energy is 5.83 eV (6.6 along a, 5.1 along b and 5.7 along c). The plasmon is given for light polarised along a, where the crystal conducts best. That polarisation's ε₁ first rises through zero at 6.98 eV, but with an ε₂ of 2.4 that is too damped to count as a plasmon. With such a loss a zero counts only if its width is under a fifth of its energy, and this one's width is 6.09 eV. That polarisation has no plasmon up to 24 eV.", "Up to 8 eV, the mean ε₂ of the transitions between bands has a local peak of 35 at 0.9 eV. For light polarised along a, the ε₂ of the transitions between bands is already over 1 at 0.3 eV, the lowest energy that is looked at, so no onset is given.", "At 633 nm, depending on the polarisation, it reflects 61% along a, 63% along b and 59% along c, a contrast of 4 points.", "The absorption of a small sphere of it in water has no strong, clear peak between 0.5 and 5 eV, but rises to 98 μm² per μm³ by 5 eV. The sphere's plasmon needs ε₁ near −3.5 and a small ε₂.", "From 6.83 eV to 6.98 eV, ε₁ is negative for one polarisation and positive for another. But to count as hyperbolic it has to be larger in size than ε₂ in both, and no such range is 0.05 eV wide. Within that stretch it comes nearest at 6.89 eV, where ε is −0.08 + 2.4i along a, −0.04 + 2.6i along b and 0.08 + 2.5i along c."]}, "run_times": {"this_property": ["r²SCAN single point with independent-particle optics (8 atoms, 512 k-points, 128 bands, k·p interpolation between the k-points): 2.8 min on 4 vCPUs (AMD EPYC)."]}}